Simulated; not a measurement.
{"formula": "Ba2CaPd3O6", "space_group": "Fmmm", "property": "point defect", "of": {"defect": "Sm on Ca's site"}, "method": {"name": "HSE06 supercell at one k-point, with the atoms held where r²SCAN left them after a search in PBEsol, and corrected for its size, with the 4f electrons of Sm held in the core, as many as Sm³⁺ has", "program": "VASP 6.6.1, with our DFT code for the band gap and the permittivities, and pydefect 0.10.1 for the correction", "known_error": "This sort of defect wasn't checked systematically, but donors' levels deeper than 0.1 eV were 0.3 eV from measured ones on average, and anion vacancies' 0.5 eV; any level at which the 4f shell of Sm gains or loses an electron is missing, and so is any charge that needs one."}, "notes": ["Charges from +1 to −3 were calculated, in a supercell of 96 atoms whose images lie 11.5 Å apart. There, at one mean-value k-point, away from Γ, VASP relaxed 22 defect structures with PBEsol, and then, with r²SCAN, the best at each charge that the defect held. A relaxation stops, often at its first step in the second functional, once it is predicted to gain under 4 meV more in the first or 8 meV in the second, and that gain is counted. One that runs out of steps may have up to 50 meV left. The size correction (after Kumagai and Oba) uses a static permittivity of 12 to 67 by axis.", "The remaining notes are on the crystal's structure and ground state.", "In our tests on compounds of Rh, Ir, Pd, Pt or Au with oxygen or a halogen, the gap in r²SCAN was typically 30 to 50% narrower than HSE06's, which may itself be too wide."], "caution": "Some of these results are doubtful; see the notes after them.", "structure": {"cell": {"a": 8.768, "b": 11.472, "c": 15.015}, "sites": [["Ba", "8f", 0.25, 0.25, 0.25], ["Ba", "8h", 0, 0.2319, 0], ["Ca", "8i", 0, 0, 0.3291], ["Pd", "8g", 0.3257, 0, 0], ["Pd", "16n", 0.1584, 0, 0.1516], ["O", "16m", 0, 0.1175, 0.1947], ["O", "32p", 0.1875, 0.1171, 0.3986]], "relaxed_in": "r²SCAN", "starting_structure": "a measured one from the Crystallography Open Database"}, "values": {"stable_charges": null, "transition_levels": null}, "ground_state": {"method": "r²SCAN", "program": "our DFT code", "energy_above_hull_meV_per_atom": 0, "magnetic_order": "none"}, "notes_on_the_results": {"notes": ["VASP then ran HSE06 on five of the defect's structures and on the perfect cell, with the atoms held. Those are the states that were stable in r²SCAN or might become so, and the hybrid hasn't tested any other charge. The valence-band top is the perfect cell's highest level, moved by r²SCAN's step from its k-point to the true top, and the gap of 3.1 eV is HSE06's by our DFT code.", "Its levels in HSE06 aren't settled, since not every run finished soundly.", "Counting from the valence-band top, the study from r²SCAN's energies, in the same gap, has (+1/0) at 1.97 eV; (0/−1) at 2.16 eV; (−1/−2) at 2.34 eV; (−2/−3) at 2.58 eV. Not all of that study's levels are settled.", "These further numbers aren't settled. By HSE06's own states, at +1, 0, −1 and −3, (+1/0) lies 1.14 eV below the conduction-band bottom, (0/−1) lies 0.90 eV below the conduction-band bottom and (−1/−3) lies 0.62 eV below the conduction-band bottom."]}, "run_times": {"this_property": ["Our DFT code, r²SCAN single point (24 atoms, 32 k-points): 20 s on 4 vCPUs (Intel Xeon).", "Our DFT code, HSE06 single point with band energies (24 atoms, 32 k-points, bands at 5 k-points): 2.7 min on 16 vCPUs (AMD EPYC).", "Our DFT code, r²SCAN single point with band energies (24 atoms, 63 k-points, bands at 4 k-points): 27 s on 4 vCPUs (Intel Xeon).", "Our DFT code, r²SCAN DFPT Γ-point phonons, permittivity and Born charges with their ground state (24 atoms, 45 k-points, further k-points of its own for the field's response): 1.9 min on 16 vCPUs (AMD EPYC).", "Our DFT code, r²SCAN DFPT Γ-point phonons with their ground state (24 atoms, 189 k-points): 3.7 min on 16 vCPUs (AMD EPYC).", "pydefect, finite-size charge corrections, 28 runs: 2 to 4 s each on 4 vCPUs (AMD EPYC), summing to 71 s.", "Its runs, timed or not, include those on the perfect crystal, and the semilocal search for the defect's structures."]}}